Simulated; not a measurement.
{"formula": "BaZn2(PO4)2", "space_group": "P2_1/c", "property": "point defect", "of": {"defect": "interstitial H"}, "method": {"name": "DD-RSH-CAM supercell at one k-point, with the atoms held where r²SCAN left them after a search in PBEsol, and corrected for its size", "program": "VASP 6.6.1, with our DFT code for the band gap and the permittivities, and pydefect 0.10.1 for the correction", "known_error": "Hydrogen's levels were 0.13 eV from measured ones on average in eight semiconductors, though in wide gaps it came out deep where a shallow state is also seen."}, "notes": ["Charges from +1 to −1 were calculated, in a supercell of 104 atoms whose images lie 12.4 Å apart. There, at one mean-value k-point, away from Γ, VASP relaxed eleven defect structures with PBEsol, and then, with r²SCAN, the best at each charge that the defect held. A relaxation stops, often at its first step in the second functional, once it is predicted to gain under 4 meV more in the first or 8 meV in the second, and that gain is counted. One that runs out of steps may have up to 50 meV left. The size correction (after Kumagai and Oba) uses a static permittivity of 6.7 to 7.2 by axis.", "Only its likeliest places were calculated, so a lower one may have been missed. Only the nearest neighbours are listed, so longer bonds may be left out.", "In our tests on nine oxides of Zn, Cd or main-group metals, DD-RSH-CAM's gap was always wider than the measured one, by 0.7 eV on average. So this gap may be too wide, and levels may lie nearer one edge or both than is given.", "The remaining notes are on the crystal's structure and ground state.", "The gap in r²SCAN is typically 20 to 30% too narrow, by our tests."], "structure": {"cell": {"a": 8.594, "b": 9.773, "c": 9.141, "beta": 91.41}, "sites": [["Ba", "4e", 0.2466, 0.0843, 0.1041], ["Zn", "4e", 0.085, 0.6814, 0.0586], ["Zn", "4e", 0.4271, 0.0745, 0.7102], ["P", "4e", 0.0578, 0.0888, 0.742], ["P", "4e", 0.4528, 0.7029, 0.0734], ["O", "4e", 0.0058, 0.0513, 0.3076], ["O", "4e", 0.045, 0.6328, 0.6294], ["O", "4e", 0.0521, 0.1921, 0.6159], ["O", "4e", 0.226, 0.0799, 0.8042], ["O", "4e", 0.297, 0.6528, 0.0096], ["O", "4e", 0.4216, 0.1933, 0.5443], ["O", "4e", 0.4446, 0.6462, 0.6237], ["O", "4e", 0.4947, 0.1111, 0.2962]], "relaxed_in": "r²SCAN", "starting_structure": "a measured one from the Crystallography Open Database"}, "values": {"host_band_gap_eV": 8.9, "stable_charges": [1, -1], "transition_levels": [{"charges": "+1/-1", "above_valence_band_eV": 6.32, "below_conduction_band_eV": 2.58}]}, "ground_state": {"method": "r²SCAN", "program": "our DFT code", "energy_above_hull_meV_per_atom": 0, "magnetic_order": "none"}, "notes_on_the_results": {"notes": ["VASP then ran DD-RSH-CAM on three of the defect's structures and on the perfect cell, with the atoms held. Those are the states that were stable in r²SCAN or might become so, and the hybrid hasn't tested any other charge. The valence-band top is the perfect cell's highest level, moved by r²SCAN's step from its k-point to the true top, and the gap of 8.9 eV is DD-RSH-CAM's by our DFT code. DD-RSH-CAM's share of exact exchange falls from 100% at short range to 38% at long range, which is the inverse of the crystal's electronic permittivity, and is half way between at 0.4 Å.", "As the Fermi level rises through the gap, the defect's charge goes from +1 to −1. (+1/−1) lies 6.32 eV above the valence-band top and 2.58 eV below the conduction-band bottom. It takes more than one electron at once (negative U), and there the charge 0 lies 0.73 eV higher.", "Counting from the valence-band top, the study from r²SCAN's energies, in HSE06's gap of 6.1 eV, has (+1/−1) at 4.12 eV. That puts (+1/−1) 1.99 eV below HSE06's conduction-band bottom.", "At a charge of +1, it has 1 O at 0.99 Å. At a charge of −1, it has 1 Zn at 1.67 Å, and one O atom has moved 1.0 Å away from it."]}, "run_times": {"this_property": ["Our DFT code, r²SCAN DFPT permittivity and Born charges with their ground state (52 atoms, 16 k-points, further k-points of its own for the field's response): 53 s on 16 vCPUs (AMD EPYC).", "Our DFT code, RPA@r²SCAN dielectric matrix at one q-point with its ground state (52 atoms, 1 k-point, 3,202 empty bands, 100 eV screening cutoff): 2.9 min on 16 vCPUs (AMD EPYC).", "Our DFT code, DD-RSH-CAM single point (52 atoms, 8 k-points): 3.4 min on 32 vCPUs (AMD EPYC).", "Our DFT code, r²SCAN single point (52 atoms, 16 k-points): 14 s on 16 vCPUs (AMD EPYC).", "Our DFT code, HSE06 single point (52 atoms, 8 k-points): 2.9 min on 32 vCPUs (AMD EPYC).", "Our DFT code, r²SCAN single point with band energies (52 atoms, 36 k-points, bands at 4 k-points): 22 s on 16 vCPUs (AMD EPYC).", "Our DFT code, r²SCAN DFPT Γ-point phonons, permittivity and Born charges with their ground state (52 atoms, 16 k-points, further k-points of its own for the field's response): 4.6 min on 16 vCPUs (AMD EPYC).", "pydefect, finite-size charge corrections, 13 runs: 2 to 3 s each on 4 vCPUs (AMD EPYC), summing to 32 s.", "Its runs, timed or not, include those on the perfect crystal, and the semilocal search for the defect's structures."]}}